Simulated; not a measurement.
{"material": "Hf₅Sn₃ on ZnO(000-1)", "family": "contacts to zinc oxide and gallium oxide", "design": {"semiconductor": "ZnO", "face": "(000-1)", "contact": "Hf5Sn3"}, "name": "Hf₅Sn₃ on ZnO(000-1)", "semiconductor": "ZnO", "semiconductor_face": "(000-1)", "contact": "Hf5Sn3", "contact_structure": "relaxed from COD 1523285", "contact_space_group": "P6_3/mcm", "spin": "none, so any magnetic order is left out", "terminating_element": null, "segregated_element": null, "method": "Periodic cells of alternating semiconductor and contact, each with two interfaces and its own orientation of the contact, which takes the strain. The learned potential PET-MAD chose each cell's endings and arrangement. Our DFT code then relaxed all but the semiconductor's middle in r²SCAN (PAW, 480 eV). A barrier joins r²SCAN's Fermi level to the bulk's HSE06 band edges through the electrostatic potential in that middle, with spin–orbit coupling in the valence edge. It is the named face's, and the interface energy is the mean of that face's and the opposite one's. The interface energy is against the bulk semiconductor and the strained contact, whose strain energy is the learned potential's, at the chemical potentials given, which are in the middle of any range that is left free, and against the pure element for any added atoms. That with no reservoir has each cell at the potentials that favour it least, of those that the two crystals allow. A relaxation has settled once its forces are under 0.12 eV/Å and the next step promises under 0.03 eV, or once they are under 0.35 eV/Å and two steps have gained under 0.03 eV.", "check_against_measurements": {"summary": "This method failed its comparison with measurements on such contacts. Against published electron barriers of 28 contacts on ZnO and β-Ga₂O₃, it was 0.57 eV off (root mean square), and 0.28 eV too low on average. The difference between two contacts was 0.75 eV off, which is worse than the 0.25 eV of predicting none, as it makes barriers vary with the metal far more than measured ones do. Compounds and interface energies are unchecked. That comparison came before the search was made to favour stoichiometric faces, and a rerun of most of its cases was still worse than predicting none. The calculated gaps of ZnO and β-Ga₂O₃ are only 2.50 and 4.19 eV, against a measured 3.35 (as quoted in Allen's thesis, University of Canterbury, 2008) and 4.88 (as quoted by Mock et al., Physical Review B 96, 245205, 2017), so hole barriers are probably too low. So these values are this method's, and aren't known to be a real contact's.", "properties": {}}, "notes": ["on this polar face the barrier is rough, as the potential's slope in the semiconductor's middle is followed in a straight line to the face", "every interface is clean and at 0 K; the search lets the outer 3 to 4 Å of each crystal mix, which for a reactive metal can take up most or all of the contact, as that may be only 11 Å thick", "the search is short and can miss the lowest arrangement, and the barriers have no image lowering or band bending", "the k-mesh is shifted to leave out the zone's centre, so states at a band's very edge aren't sampled; a negative barrier means that the Fermi level lies in the band, and its size is rough", "VASP supplied the band edges' small steps from the k-mesh to the true extrema, and the spin–orbit shift", "in choosing the cells, any more or less O than a stoichiometric face has was priced at whichever end of the semiconductor's range of chemical potentials favours it least", "the search could add or remove outer atoms, so the element that meets the contact needn't be the one that usually ends this face"], "caution": "Some of these results are doubtful; see the notes after them.", "electron_barrier_eV": 0.06, "hole_barrier_eV": 2.44, "hse06_band_gap_eV": 2.5, "interface_energy_J_per_m2": -3.2, "interface_energy_with_no_reservoir_J_per_m2": -1.31, "values_are": "means over the cells", "cells_without_a_result": 0, "barrier_standard_error_eV": 0.27, "barrier_standard_error_is": "from the 0.27 eV by which such a contact's cells usually scatter", "chemical_potentials_against_the_elements_eV": {"Zn": -1.64, "O": -1.64, "Hf": -0.38, "Sn": -0.64}, "cells": [{"contact_face": "(0001)", "contact_strains_percent": [1.9, 1.9], "area_angstrom2": 63.6, "formula": "Hf25O63Sn12Zn55", "electron_barrier_eV": 0.06, "hole_barrier_eV": 2.44, "interface_energy_J_per_m2": -3.2, "rough_electron_barrier_at_the_opposite_face_eV": -0.52, "depth_of_the_deepest_atom_whose_bonding_differs_from_the_bulks_angstrom": 5.5, "k_mesh": [4, 4, 1], "largest_force_eV_per_angstrom": 0.098, "relaxation_settled": true, "thickest_mixed_layer_angstrom": 2.6, "contact_atoms": 37, "contact_atoms_over_3.6_angstrom_from_the_semiconductors": 18, "structure_from_the_learned_potential": {"lattice_angstrom": [[6.478, 5.61, 0.0], [-8.097, 2.805, 0.0], [5.497, 1.58, 36.284]], "species": ["Hf", "Hf", "Sn", "Sn", "Sn", "Hf", "Hf", "Hf", "O", "O", "O", "Hf", "Hf", "O", "O", "O", "O", "Hf", "Hf", "O", "O", "O", "Zn", "O", "O", "O", "O", "Zn", "Zn", "Zn", "Zn", "Zn", "Zn", "Zn", "Zn", "Zn", "Zn", "Zn", "Zn", "Zn", "O", "O", "O", "O", "O", "O", "O", "Zn", "Zn", "Zn", "Zn", "Zn", "Zn", "Zn", "O", "O", "O", "O", "O", "O", "O", "Zn", "Zn", "Zn", "Zn", "Zn", "Zn", "Zn", "O", "O", "O", "O", "O", "O", "O", "Zn", "Zn", "Zn", "Zn", "Zn", "Zn", "Zn", "O", "O", "O", "O", "O", "O", "O", "Zn", "Zn", "Zn", "Zn", "Zn", "Zn", "Zn", "O", "O", "O", "O", "O", "O", "O", "Zn", "Zn", "Zn", "Zn", "Zn", "Zn", "Zn", "O", "O", "O", "O", "O", "O", "O", "Zn", "Zn", "Zn", "Zn", "Hf", "O", "Hf", "O", "O", "O", "Zn", "Hf", "Zn", "O", "O", "O", "Hf", "Sn", "Hf", "Sn", "Hf", "Sn", "Hf", "Hf", "Sn", "Sn", "Sn", "Hf", "Hf", "Hf", "Hf", "Hf", "Sn", "Sn", "Sn", "Hf", "Hf", "Hf"], "cartesian_positions_angstrom": [[-4.339, 2.155, -15.098], [-2.613, 6.8, -15.035], [-2.667, 4.12, -13.932], [3.236, 5.376, -13.952], [-0.389, 8.136, -13.785], [0.2, 4.947, -13.489], [-0.923, 1.529, -12.86], [2.594, 2.264, -12.89], [0.626, 2.993, -12.625], [-1.016, 5.206, -11.857], [1.682, 5.634, -12.116], [-4.228, 2.121, -11.789], [-2.584, 6.669, -11.696], [-2.213, 2.579, -11.449], [3.465, 3.626, -11.441], [-5.118, 3.822, -11.418], [5.569, 5.813, -11.346], [-1.391, 3.978, -10.197], [2.265, 4.866, -10.3], [0.555, 4.028, -9.722], [2.054, 6.862, -9.96], [-2.287, 5.733, -9.807], [-1.744, 0.885, -8.483], [3.598, 4.93, -8.776], [-1.976, 2.818, -8.586], [1.751, 2.857, -7.457], [-8.234, 2.908, -7.658], [-6.44, 3.745, -7.908], [1.186, 7.054, -8.005], [3.731, 3.204, -7.852], [-1.695, 6.46, -7.939], [0.674, 4.478, -7.742], [-3.663, 3.583, -7.8], [-4.868, 2.757, -5.681], [-3.154, 5.603, -5.717], [-1.626, 2.844, -5.302], [-0.028, 5.668, -5.691], [-0.021, -0.011, -5.605], [1.657, 2.783, -5.448], [3.191, 5.611, -5.342], [-6.476, 3.697, -4.961], [3.312, 3.734, -4.952], [-3.275, 3.752, -4.941], [-1.605, 6.555, -4.921], [-1.634, 0.948, -4.984], [0.011, 3.772, -4.952], [1.576, 6.543, -4.907], [-6.478, 3.74, -2.929], [3.239, 3.74, -2.929], [-3.239, 3.74, -2.929], [-1.619, 6.545, -2.929], [-1.619, 0.935, -2.929], [0.0, 3.74, -2.929], [1.619, 6.545, -2.929], [-4.858, 2.805, -2.296], [-3.239, 5.61, -2.296], [-1.619, 2.805, -2.296], [0.0, 5.61, -2.296], [0.0, 0.0, -2.296], [1.619, 2.805, -2.296], [3.239, 5.61, -2.296], [-4.858, 2.805, -0.316], [-3.239, 5.61, -0.316], [-1.619, 2.805, -0.316], [0.0, 5.61, -0.316], [0.0, 0.0, -0.316], [1.619, 2.805, -0.316], [3.239, 5.61, -0.316], [-6.478, 3.74, 0.316], [3.239, 3.74, 0.316], [-3.239, 3.74, 0.316], [-1.619, 6.545, 0.316], [-1.619, 0.935, 0.316], [0.0, 3.74, 0.316], [1.619, 6.545, 0.316], [-6.478, 3.74, 2.296], [3.239, 3.74, 2.296], [-3.239, 3.74, 2.296], [-1.619, 6.545, 2.296], [-1.619, 0.935, 2.296], [0.0, 3.74, 2.296], [1.619, 6.545, 2.296], [-4.858, 2.805, 2.929], [-3.239, 5.61, 2.929], [-1.619, 2.805, 2.929], [0.0, 5.61, 2.929], [0.0, 0.0, 2.929], [1.619, 2.805, 2.929], [3.239, 5.61, 2.929], [-4.831, 2.789, 4.895], [-3.262, 5.578, 4.894], [-1.633, 2.817, 4.903], [0.014, 5.62, 4.896], [-0.022, 0.002, 4.9], [1.63, 2.808, 4.904], [3.243, 5.6, 4.914], [-6.461, 3.72, 5.484], [3.255, 3.726, 5.562], [-3.248, 3.738, 5.649], [-1.641, 6.522, 5.502], [-1.625, 0.958, 5.522], [-0.003, 3.745, 5.509], [1.621, 6.551, 5.561], [-1.644, 6.517, 7.433], [-6.458, 3.702, 7.42], [0.017, 3.736, 7.461], [1.684, 6.484, 7.536], [-1.679, 0.948, 7.508], [3.237, 3.813, 7.542], [-3.234, 3.697, 7.609], [6.448, 5.581, 7.97], [1.644, 2.784, 8.013], [-0.017, 5.615, 8.079], [3.265, 5.615, 8.133], [-1.574, 2.832, 8.219], [-4.896, 2.774, 8.339], [-3.207, 5.614, 8.39], [-7.899, 2.946, 9.891], [1.346, 2.317, 9.905], [-0.235, 5.786, 9.99], [-1.411, 2.638, 10.16], [-3.23, 5.626, 10.441], [-3.265, 3.655, 10.492], [-5.016, 2.71, 10.438], [0.326, 3.962, 10.719], [1.677, 6.395, 10.754], [2.985, 3.229, 10.789], [-1.157, 0.911, 11.786], [1.953, 4.696, 11.751], [-1.3, 7.245, 11.967], [-5.833, 3.335, 12.156], [-2.265, 5.436, 12.233], [3.809, 5.266, 12.34], [-6.751, 3.301, 13.889], [-0.967, 2.413, 14.053], [-1.698, 5.43, 14.115], [1.111, 6.37, 14.201], [4.318, 5.322, 14.244], [-4.571, 5.276, 14.311], [1.211, 3.752, 15.4], [-3.559, 2.735, 15.399], [2.828, 5.775, 16.948], [-5.883, 4.085, 16.884], [-1.374, 4.1, 16.925], [-3.474, 6.205, 17.076], [-0.773, 1.024, 17.016], [-0.184, 6.822, 17.013], [-3.617, 2.776, 18.359], [1.197, 3.709, 18.346], [1.172, 6.374, 19.807], [-4.567, 5.241, 19.813], [-1.047, 2.359, 19.783], [4.191, 5.326, 19.699], [-1.611, 5.411, 19.684], [-7.018, 3.162, 19.698]]}, "structure_relaxed_in_r2scan": {"lattice_angstrom": [[6.478, 5.61, 0.0], [-8.097, 2.805, 0.0], [5.111, 1.622, 36.461]], "species": ["Hf", "Hf", "Sn", "Sn", "Sn", "Hf", "Hf", "Hf", "O", "O", "O", "Hf", "Hf", "O", "O", "O", "O", "Hf", "Hf", "O", "O", "O", "Zn", "O", "O", "O", "O", "Zn", "Zn", "Zn", "Zn", "Zn", "Zn", "Zn", "Zn", "Zn", "Zn", "Zn", "Zn", "Zn", "O", "O", "O", "O", "O", "O", "O", "Zn", "Zn", "Zn", "Zn", "Zn", "Zn", "Zn", "O", "O", "O", "O", "O", "O", "O", "Zn", "Zn", "Zn", "Zn", "Zn", "Zn", "Zn", "O", "O", "O", "O", "O", "O", "O", "Zn", "Zn", "Zn", "Zn", "Zn", "Zn", "Zn", "O", "O", "O", "O", "O", "O", "O", "Zn", "Zn", "Zn", "Zn", "Zn", "Zn", "Zn", "O", "O", "O", "O", "O", "O", "O", "Zn", "Zn", "Zn", "Zn", "Zn", "Zn", "Zn", "O", "O", "O", "O", "O", "O", "O", "Zn", "Zn", "Zn", "Zn", "Hf", "O", "Hf", "O", "O", "O", "Zn", "Hf", "Zn", "O", "O", "O", "Hf", "Sn", "Hf", "Sn", "Hf", "Sn", "Hf", "Hf", "Sn", "Sn", "Sn", "Hf", "Hf", "Hf", "Hf", "Hf", "Sn", "Sn", "Sn", "Hf", "Hf", "Hf"], "cartesian_positions_angstrom": [[-4.067, 2.156, -15.26], [-2.335, 6.831, -15.22], [-2.537, 4.212, -14.116], [3.552, 5.377, -14.148], [-0.125, 8.141, -13.971], [0.44, 4.97, -13.575], [-0.644, 1.442, -12.961], [2.787, 2.192, -13.042], [0.84, 3.034, -12.841], [-0.921, 5.132, -12.065], [1.767, 5.707, -12.205], [-3.891, 2.076, -12.019], [-2.46, 6.607, -11.823], [-1.89, 2.581, -11.642], [3.573, 3.631, -11.643], [-4.816, 3.743, -11.609], [5.836, 5.723, -11.509], [-1.223, 3.974, -10.24], [2.449, 4.877, -10.398], [0.713, 4.12, -9.747], [2.497, 6.909, -10.12], [-2.088, 5.783, -9.947], [-2.15, 0.958, -7.94], [3.719, 4.574, -8.955], [-1.941, 2.844, -8.77], [1.646, 2.552, -7.385], [-8.353, 2.858, -7.631], [-6.404, 3.321, -7.781], [1.617, 6.704, -7.357], [3.493, 2.514, -8.125], [-2.574, 6.68, -8.152], [0.911, 4.309, -7.695], [-3.985, 3.084, -8.86], [-4.917, 2.801, -5.526], [-3.225, 5.663, -5.844], [-1.683, 2.822, -5.277], [-0.004, 5.59, -5.64], [-0.043, -0.063, -5.611], [1.678, 2.787, -5.423], [3.256, 5.655, -5.678], [-6.538, 3.707, -4.888], [3.278, 3.808, -4.935], [-3.302, 3.789, -4.971], [-1.601, 6.494, -4.941], [-1.601, 0.944, -4.906], [-0.023, 3.718, -4.924], [1.614, 6.52, -4.862], [-6.478, 3.74, -2.929], [3.239, 3.74, -2.929], [-3.239, 3.74, -2.929], [-1.619, 6.545, -2.929], [-1.619, 0.935, -2.929], [0.0, 3.74, -2.929], [1.619, 6.545, -2.929], [-4.858, 2.805, -2.296], [-3.239, 5.61, -2.296], [-1.619, 2.805, -2.296], [0.0, 5.61, -2.296], [0.0, 0.0, -2.296], [1.619, 2.805, -2.296], [3.239, 5.61, -2.296], [-4.858, 2.805, -0.316], [-3.239, 5.61, -0.316], [-1.619, 2.805, -0.316], [0.0, 5.61, -0.316], [0.0, 0.0, -0.316], [1.619, 2.805, -0.316], [3.239, 5.61, -0.316], [-6.478, 3.74, 0.316], [3.239, 3.74, 0.316], [-3.239, 3.74, 0.316], [-1.619, 6.545, 0.316], [-1.619, 0.935, 0.316], [0.0, 3.74, 0.316], [1.619, 6.545, 0.316], [-6.478, 3.74, 2.296], [3.239, 3.74, 2.296], [-3.239, 3.74, 2.296], [-1.619, 6.545, 2.296], [-1.619, 0.935, 2.296], [0.0, 3.74, 2.296], [1.619, 6.545, 2.296], [-4.858, 2.805, 2.929], [-3.239, 5.61, 2.929], [-1.619, 2.805, 2.929], [0.0, 5.61, 2.929], [0.0, 0.0, 2.929], [1.619, 2.805, 2.929], [3.239, 5.61, 2.929], [-4.822, 2.794, 4.899], [-3.253, 5.573, 4.895], [-1.628, 2.82, 4.904], [0.016, 5.616, 4.9], [-0.011, 0.0, 4.906], [1.638, 2.799, 4.913], [3.25, 5.597, 4.92], [-6.452, 3.713, 5.494], [3.265, 3.721, 5.549], [-3.239, 3.737, 5.657], [-1.638, 6.52, 5.493], [-1.617, 0.959, 5.506], [0.004, 3.74, 5.501], [1.626, 6.551, 5.541], [-1.65, 6.516, 7.436], [-6.447, 3.685, 7.446], [0.029, 3.727, 7.467], [1.683, 6.485, 7.526], [-1.668, 0.959, 7.504], [3.26, 3.8, 7.548], [-3.213, 3.69, 7.633], [6.447, 5.579, 7.954], [1.662, 2.78, 7.986], [-0.015, 5.61, 8.045], [3.272, 5.614, 8.082], [-1.553, 2.823, 8.228], [-4.872, 2.761, 8.319], [-3.191, 5.61, 8.396], [-7.899, 2.974, 9.894], [1.405, 2.314, 9.894], [-0.228, 5.795, 9.962], [-1.319, 2.605, 10.197], [-3.2, 5.583, 10.46], [-3.24, 3.622, 10.471], [-5.007, 2.71, 10.436], [0.307, 3.938, 10.667], [1.601, 6.379, 10.741], [3.026, 3.272, 10.771], [-1.113, 0.844, 11.874], [1.91, 4.674, 11.768], [-1.237, 7.223, 11.972], [-5.81, 3.403, 12.134], [-2.141, 5.413, 12.181], [3.684, 5.43, 12.32], [-6.781, 3.415, 13.839], [-1.044, 2.488, 13.987], [-1.786, 5.519, 14.138], [1.028, 6.457, 14.175], [4.048, 5.464, 14.264], [-4.631, 5.415, 14.286], [1.107, 3.838, 15.368], [-3.648, 2.858, 15.372], [2.746, 5.865, 16.969], [-6.032, 4.181, 16.873], [-1.488, 4.231, 16.945], [-3.683, 6.234, 17.086], [-0.889, 1.165, 16.956], [-0.162, 6.891, 17.008], [-3.761, 2.885, 18.331], [1.091, 3.794, 18.337], [1.027, 6.446, 19.811], [-4.683, 5.328, 19.819], [-1.175, 2.44, 19.748], [3.981, 5.426, 19.738], [-1.75, 5.509, 19.688], [-7.075, 3.302, 19.68]]}}], "notes_on_the_results": {"notes": ["in cell 1 one or more of the contact's atoms have at least four O neighbours, as in their oxide, which the mixed layer's thickness can miss; the barrier is that of this reacted interface", "in cell 1 the two interfaces together hold much more O than the semiconductor's formula gives, as the search could add and remove atoms; a real contact with less O to draw on could have another barrier", "at electron barriers under 0.37 eV the Fermi level is inside r²SCAN's own conduction band, whose electrons may hold the barrier up", "in its cell the two crystals have mixed, so the interface isn't abrupt: the barrier there is that of the mixed layer found, and not of the contact's own crystal and face, and the interface energy includes the heat of that reaction, as far as this thin cell and short search let it go", "the search could add or remove atoms at the chemical potentials given, as if from a reservoir, and the interface energy includes what that gained; had the two crystals been their only source, with pure elements left over, the same cells would give −1.31 J/m², or less if those elements reacted in turn"]}, "run_times": ["structure search with the learned potential PET-MAD (155 atoms): 737 s on 16 vCPUs (Intel Xeon).", "r²SCAN relaxation in our DFT code (155 atoms): 1,100 s on 16 vCPUs (Intel Xeon).", "r²SCAN single point in our DFT code (155 atoms): 828 s on 16 vCPUs (AMD EPYC)."]}